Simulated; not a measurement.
{"material": "amorphous SiO₂/largely crystalline HfO₂ with an oxide layer of 50% Be and 50% P, at 3.6×10¹⁴ cations/cm²", "family": "thinner and thicker dipole layers between amorphous silica and largely crystalline hafnia", "design": {"dopant": "P", "codopant": "Be", "share": 50, "cations": 4}, "added_cations_1e14_per_cm2": {"Be": 1.81, "P": 1.81}, "method": "Learned potentials made this structure. NEP89 quenched the two films, and PET-MAD relaxed them, and then, with every mass set to 25 u, melted the middle of the stack at 5000 K, held it at 3200 K for 4.5 ps, cooled it to 1400 K in 9 ps and then to 100 K, and relaxed it. r²SCAN at 500 eV (PAW, Γ point, dipole correction) then relaxed it for up to 12 steps, towards 0.12 eV/Å. Atoms tagged 0 stayed where the potentials put them, and those tagged 2 moved as one body. The undoped stacks' and crystalline oxides' values were calculated beforehand in the DFT code, with the same PAW files. A threshold shift is the vacuum step of a blank, which is the same stack with a layer of HfO₂, less this stack's. In trials with P alone, at eight cations a cell, no chain of bonds joined the silica to the hafnia in 3 of 16 cells. The shift of such a cell is that of two separate faces with the oxide between them, and not of a bonded gate stack. The blank's layer has as many cations as this one. What HSE06 adds to the blank is taken from a blank with eight. No cell was tested for whether bonds still join the silica to the hafnia.", "check_against_measurements": "At this dose the method failed its check. With La, Al and Y, mean shifts from the blank were 0.165 V off, where predicting no shift gives 0.166, though the three came out in the measured order. From the stack with no layer, which wasn't the check's zero, they were 0.05 V off. The measured values were interpolated or scaled from other doses, and the other elements and quantities are unchecked at this one. No measured shift was compared for Be. No measured shift was compared for P.", "limits": "There is no silicon channel, gate metal or fixed charge, and the layer was put at the interface by hand. The potentials have no explicit long-range electrostatics. PET-MAD's energies favour large dipoles more than r²SCAN's do, so it probably exaggerates differences between layers. The slab's free faces can set its gap. The melt's height is fixed by an assumed volume for each oxide, which the added thickness mostly repeats.", "note": "This is one small glass. Its step scatters from glass to glass by 0.6 to 1.2 V, depending on the layer, so only the mean of many is a prediction. A state's shares are as the DFT code divides it among the atoms, and another division would give other shares.", "zero_of_the_shifts": "The blank only adds HfO₂ to HfO₂, which should shift nothing, yet its vacuum step lies 0.21 ± 0.05 V from that of the stack with no layer, for an unknown cause. So the zero of these shifts is unsure by about that much, and those from the blank were mostly more negative than the measured ones. This layer's mean shift is negative from the blank and positive from the stack with no layer, so the calculation doesn't show which way it moves a threshold.", "threshold_shift_of_all_cells_V": {"mean": -0.17, "standard_error": 0.089, "cells": 127, "mean_from_the_stack_with_no_layer": 0.041}, "r2SCAN": {"vacuum_step_hafnia_less_silica_eV": -2.176, "slab_gap_eV": 4.095, "highest_filled_state_shares": {"O": 0.95, "Si": 0.01, "Hf": 0.02, "Be": 0.01, "P": 0.0}, "lowest_empty_state_shares": {"O": 0.4, "Si": 0.0, "Hf": 0.59, "Be": 0.0, "P": 0.0}, "threshold_shift_V": 0.257, "largest_force_left_eV_per_angstrom": 0.091, "dopants": {"Be": {"effective_coordination_number": 2.77, "oxygen_bond_angstrom": 1.559, "share_of_its_oxygens_on_Si": 0.83, "share_of_its_oxygens_on_Hf": 0.5}, "P": {"effective_coordination_number": 3.98, "oxygen_bond_angstrom": 1.541, "share_of_its_oxygens_on_Si": 0.0, "share_of_its_oxygens_on_Hf": 1.0}}, "Si_O_Si_bridges": 44, "oxygens_on_one_Si": 8, "O_O_bonds": 0}, "structure_from_the_learned_potentials": {"cell_angstrom": [10.5, 10.5, 28.0], "elements": "O O O O O O O O Si O Si O O O Si O Si O O Si O Si O O Si Si Si O O O Si O O O Si O Si O O O Si O O O O O O O O Si Si Si Si O Si O O O O Si O O Si O Si O Si O O O Si Si Hf O O Hf Hf O O O O Hf O O O O O Hf O Hf O O O O Hf O O Hf O Hf O Hf O O O O O O Hf O O O O Hf Hf Hf O Hf O O Hf O O O Hf O Hf O O O Hf Hf O O Hf O Hf O O O Hf O Hf O Be Be O O O O O P P O O", "tags": "00101010110110110010100000011110010101010110100010100010111100111010101121212222121221211112112121121212221122221211212211212212212211211112121111111111111", "positions_angstrom": [[5.346, 7.885, 5.631], [6.791, 5.822, 6.032], [6.893, 2.183, 10.245], [0.037, 2.566, 6.847], [6.082, 6.276, 11.955], [3.437, 4.273, 8.266], [8.547, 5.254, 12.261], [1.665, 0.792, 5.879], [3.582, 8.941, 11.322], [5.862, 0.117, 10.218], [1.586, 2.216, 6.641], [7.246, 4.888, 10.05], [0.201, 9.183, 10.902], [2.336, 8.826, 7.378], [7.337, 0.688, 9.654], [1.988, 3.345, 10.314], [7.77, 0.373, 6.48], [4.191, 5.452, 6.008], [6.38, 3.802, 12.475], [1.474, 7.513, 7.854], [7.9, 0.58, 14.768], [8.383, 5.905, 6.301], [7.542, 0.557, 8.076], [5.347, 9.317, 7.828], [9.937, 8.491, 6.091], [5.214, 8.133, 8.942], [2.143, 9.734, 6.017], [0.248, 3.873, 12.141], [4.888, 8.592, 12.202], [3.881, 8.452, 9.79], [9.989, 0.099, 11.195], [5.153, 6.782, 8.027], [8.458, 3.424, 8.167], [2.098, 2.169, 12.744], [2.932, 2.97, 9.081], [3.163, 10.478, 11.467], [5.375, 6.476, 6.43], [7.452, 8.415, 12.588], [8.534, 5.994, 7.927], [2.345, 8.018, 11.817], [9.028, 3.075, 6.669], [9.272, 8.938, 14.413], [9.848, 4.886, 9.938], [8.937, 9.77, 6.181], [0.214, 6.594, 11.701], [9.098, 7.178, 5.555], [3.725, 9.862, 5.576], [1.899, 6.135, 7.074], [8.644, 0.085, 10.315], [8.52, 4.809, 9.037], [6.254, 7.877, 11.693], [2.922, 4.879, 6.835], [5.168, 9.394, 6.199], [10.449, 7.977, 7.546], [9.339, 0.062, 14.257], [0.84, 8.941, 5.312], [6.416, 8.012, 10.047], [0.366, 1.422, 10.822], [9.592, 0.372, 12.72], [1.135, 2.67, 11.525], [6.382, 10.398, 5.766], [2.355, 1.893, 8.028], [1.018, 7.776, 10.944], [4.279, 2.283, 9.649], [5.254, 3.012, 13.305], [8.192, 1.866, 5.972], [5.373, 1.642, 10.593], [2.261, 3.598, 6.044], [1.438, 7.278, 9.452], [8.988, 4.465, 5.817], [9.991, 5.17, 11.534], [7.051, 5.039, 11.663], [4.044, 2.388, 22.262], [2.303, 9.874, 16.566], [2.755, 4.142, 22.632], [2.806, 9.297, 18.598], [1.379, 4.14, 21.163], [0.257, 9.391, 20.866], [8.036, 5.884, 20.672], [8.031, 9.385, 20.671], [0.98, 4.453, 14.948], [4.041, 9.388, 22.263], [4.52, 6.147, 17.403], [5.51, 5.889, 20.865], [5.195, 7.638, 22.684], [6.967, 5.702, 17.109], [2.783, 9.389, 20.68], [5.481, 4.291, 17.428], [1.774, 5.761, 16.883], [0.447, 0.643, 17.03], [6.998, 0.611, 19.129], [8.001, 7.637, 22.624], [1.745, 0.646, 18.91], [4.454, 8.675, 17.979], [1.378, 7.641, 21.164], [1.651, 4.149, 19.037], [2.75, 0.639, 22.634], [9.363, 7.706, 16.096], [1.882, 7.602, 18.986], [4.047, 5.888, 22.26], [9.021, 7.492, 18.15], [6.63, 4.14, 21.158], [6.798, 4.141, 19.071], [10.442, 7.641, 22.688], [5.197, 4.139, 22.685], [2.753, 7.642, 22.636], [9.988, 9.358, 17.092], [4.167, 4.059, 18.915], [9.29, 9.388, 22.255], [2.787, 5.892, 20.679], [0.259, 2.391, 20.866], [5.506, 9.391, 20.868], [9.75, 5.594, 16.545], [9.291, 2.39, 22.256], [6.383, 0.841, 15.897], [2.526, 3.119, 14.971], [5.193, 0.64, 22.687], [2.774, 2.587, 18.389], [8.0, 0.641, 22.62], [10.44, 0.64, 22.684], [6.034, 7.654, 17.198], [3.966, 3.844, 13.779], [8.002, 4.142, 22.633], [6.763, 7.741, 19.017], [6.623, 0.64, 21.155], [8.033, 2.398, 20.672], [8.297, 9.536, 18.539], [0.262, 5.892, 20.871], [10.444, 4.138, 22.686], [6.691, 2.502, 17.042], [1.376, 0.64, 21.162], [9.291, 5.888, 22.258], [7.036, 9.585, 17.016], [0.523, 6.969, 15.098], [6.625, 7.64, 21.154], [5.736, 2.131, 14.541], [2.852, 5.757, 18.558], [3.754, 3.504, 16.52], [9.366, 0.943, 18.228], [2.785, 2.386, 20.68], [8.393, 5.588, 18.528], [5.507, 2.391, 20.867], [8.009, 2.395, 18.626], [1.507, 2.367, 16.821], [3.233, 1.193, 12.298], [7.84, 8.286, 14.017], [3.001, 1.114, 14.928], [7.437, 7.593, 15.389], [4.004, 0.979, 17.337], [9.317, 3.877, 18.537], [10.458, 0.806, 15.14], [0.652, 5.639, 15.857], [3.525, 0.228, 16.055], [4.755, 9.991, 15.528], [4.76, 1.867, 12.139]]}, "structure_after_r2SCAN": {"cell_angstrom": [10.5, 10.5, 28.0], "elements": "O O O O O O O O Si O Si O O O Si O Si O O Si O Si O O Si Si Si O O O Si O O O Si O Si O O O Si O O O O O O O O Si Si Si Si O Si O O O O Si O O Si O Si O Si O O O Si Si Hf O O Hf Hf O O O O Hf O O O O O Hf O Hf O O O O Hf O O Hf O Hf O Hf O O O O O O Hf O O O O Hf Hf Hf O Hf O O Hf O O O Hf O Hf O O O Hf Hf O O Hf O Hf O O O Hf O Hf O Be Be O O O O O P P O O", "tags": "00101010110110110010100000011110010101010110100010100010111100111010101121212222121221211112112121121212221122221211212211212212212211211112121111111111111", "positions_angstrom": [[5.346, 7.885, 5.631], [6.791, 5.822, 6.032], [6.909, 2.179, 10.196], [0.037, 2.566, 6.847], [6.194, 6.236, 12.037], [3.437, 4.273, 8.266], [8.676, 5.296, 12.258], [1.665, 0.792, 5.879], [3.653, 8.905, 11.368], [5.951, 0.069, 10.214], [1.586, 2.216, 6.641], [7.284, 4.9, 10.074], [0.229, 9.102, 10.946], [2.336, 8.826, 7.378], [7.404, 0.694, 9.649], [2.037, 3.381, 10.335], [7.77, 0.373, 6.48], [4.191, 5.452, 6.008], [6.664, 3.707, 12.457], [1.474, 7.513, 7.854], [8.529, 0.56, 14.991], [8.383, 5.905, 6.301], [7.542, 0.557, 8.076], [5.347, 9.317, 7.828], [9.937, 8.491, 6.091], [5.214, 8.133, 8.942], [2.143, 9.734, 6.017], [0.26, 3.747, 12.112], [4.968, 8.509, 12.217], [3.906, 8.478, 9.813], [10.104, 0.075, 11.145], [5.153, 6.782, 8.027], [8.458, 3.424, 8.167], [2.279, 2.187, 12.761], [2.932, 2.97, 9.081], [3.26, 10.43, 11.6], [5.375, 6.476, 6.43], [7.581, 8.422, 12.472], [8.534, 5.994, 7.927], [2.416, 7.973, 11.838], [9.028, 3.075, 6.669], [9.631, 8.836, 14.157], [9.877, 4.852, 9.91], [8.937, 9.77, 6.181], [0.376, 6.477, 11.697], [9.098, 7.178, 5.555], [3.725, 9.862, 5.576], [1.899, 6.135, 7.074], [8.778, 0.161, 10.244], [8.52, 4.809, 9.037], [6.333, 7.829, 11.677], [2.922, 4.879, 6.835], [5.168, 9.394, 6.199], [10.449, 7.977, 7.546], [9.767, -0.03, 14.155], [0.84, 8.941, 5.312], [6.424, 7.945, 10.033], [0.61, 1.314, 10.819], [9.642, 0.435, 12.642], [1.266, 2.616, 11.54], [6.382, 10.398, 5.766], [2.355, 1.893, 8.028], [1.098, 7.719, 10.957], [4.262, 2.23, 9.663], [5.612, 2.823, 13.26], [8.192, 1.866, 5.972], [5.406, 1.587, 10.547], [2.261, 3.598, 6.044], [1.482, 7.27, 9.447], [8.988, 4.465, 5.817], [10.091, 5.093, 11.5], [7.18, 5.028, 11.69], [4.679, 2.138, 21.986], [2.85, 9.652, 16.252], [3.39, 3.891, 22.356], [3.369, 9.037, 18.304], [2.014, 3.89, 20.887], [0.891, 9.141, 20.59], [8.671, 5.634, 20.396], [8.666, 9.135, 20.395], [1.41, 4.305, 14.689], [4.676, 9.138, 21.987], [5.043, 5.922, 17.161], [6.144, 5.639, 20.589], [5.83, 7.388, 22.408], [7.492, 5.448, 16.832], [3.417, 9.139, 20.404], [6.009, 4.057, 17.203], [2.237, 5.584, 16.63], [1.004, 0.384, 16.782], [7.559, 0.38, 18.845], [8.635, 7.387, 22.348], [2.359, 0.395, 18.623], [5.027, 8.493, 17.694], [2.013, 7.391, 20.888], [2.223, 3.885, 18.761], [3.385, 0.389, 22.358], [9.83, 7.533, 15.782], [2.469, 7.344, 18.72], [4.681, 5.638, 21.984], [9.535, 7.284, 17.829], [7.265, 3.89, 20.882], [7.4, 3.93, 18.816], [11.076, 7.391, 22.412], [5.832, 3.889, 22.409], [3.387, 7.391, 22.36], [10.508, 9.146, 16.798], [4.759, 3.816, 18.728], [9.924, 9.138, 21.979], [3.421, 5.642, 20.403], [0.894, 2.141, 20.59], [6.14, 9.141, 20.592], [10.217, 5.431, 16.245], [9.926, 2.14, 21.98], [6.802, 0.614, 15.803], [2.86, 2.917, 14.808], [5.827, 0.39, 22.411], [3.366, 2.355, 18.131], [8.634, 0.391, 22.344], [11.074, 0.39, 22.408], [6.573, 7.391, 16.927], [4.386, 3.685, 13.819], [8.637, 3.892, 22.357], [7.308, 7.45, 18.758], [7.257, 0.39, 20.879], [8.668, 2.148, 20.396], [8.85, 9.311, 18.259], [0.897, 5.642, 20.595], [11.079, 3.888, 22.41], [7.134, 2.284, 16.892], [2.011, 0.39, 20.886], [9.926, 5.638, 21.982], [7.546, 9.304, 16.783], [1.024, 6.828, 14.835], [7.26, 7.39, 20.878], [6.212, 1.87, 14.39], [3.395, 5.495, 18.268], [4.175, 3.33, 16.4], [9.947, 0.703, 18.009], [3.419, 2.136, 20.405], [8.939, 5.368, 18.224], [6.142, 2.141, 20.591], [8.591, 2.18, 18.35], [2.019, 2.124, 16.581], [3.41, 1.063, 12.54], [8.189, 8.162, 13.796], [3.501, 0.876, 14.52], [7.883, 7.367, 15.124], [4.597, 0.781, 16.876], [9.882, 3.658, 18.184], [11.097, 0.542, 14.863], [1.126, 5.496, 15.594], [4.046, -0.027, 15.65], [5.256, 9.708, 15.15], [4.934, 1.777, 12.132]]}, "run_times": ["melt and quench of 2 cells with the learned potential PET-MAD, 64 runs (155 atoms): 3,953 to 5,178 s each on 4 vCPUs (AMD EPYC).", "r²SCAN relaxation, 128 runs (155 atoms): 99 to 904 s each on 16 vCPUs (AMD EPYC, Intel Xeon).", "HSE06 single point, 3 runs (155 atoms): 358 to 512 s each on 16 vCPUs (AMD EPYC)."]}